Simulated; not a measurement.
{"formula": "Ca3TaN3", "space_group": "Cmcm", "property": "lattice thermal conductivity", "of": {"temperature_K": 600}, "method": {"name": "the phonons' Boltzmann equation with three-phonon, four-phonon and isotope scattering, and wave-like tunnelling between branches, on forces from r²SCAN", "program": "The DFT code, phono3py 4.13 and FourPhonon 1.3, with our own scripts for the force constants", "known_error": "In our test of r²SCAN near 300 K on 7 crystals with such strongly damped phonons, it was typically a factor of 1.4 from the measured value, and mostly too low."}, "notes": ["The crystal is taken as perfectly ordered, and any mixing of its elements on one kind of site, as in a solid solution, would usually lower the conductivity, and greatly if their masses differ widely.", "The conductivity is a mean over directions, for the perfect lattice as it is at 0 K, whether or not that survives to this temperature.", "The force constants were fitted to the forces in 100 randomly displaced supercells, with Born charges found by perturbation theory with r²SCAN.", "The strongest bonds set the cubic forces' share, which says little of a loosely held atom.", "The carriers' medians are weighted by the heat that each mode carries, and that of the free path needn't be the product of the other two. These medians follow whichever modes still carry the heat, so more scattering can raise them.", "Branches are counted from the lowest at each wavevector.", "The phonons' mesh has 550 wavevectors, and a listed mode's share of the heat is that of all its equivalent wavevectors together. The modes nearest Γ also stand for the longer waves that the mesh misses, so their shares, and those of the lowest frequencies, depend on the mesh. The four-phonon rates are sampled at random, so the lifetime and share of a mode that is scattered mostly that way can be far off.", "Tunnelling between branches is in the conductivity, and is left out of the shares of the heat and of the medians.", "An element's sites are numbered in the order in which the structure lists them.", "Wavevectors q are in the reciprocal axes of the conventional cell.", "The values leave out spin–orbit coupling."], "caution": "Some of these results are doubtful; see the notes after them.", "structure": {"cell": {"a": 8.738, "b": 10.627, "c": 5.146}, "sites": [["Ca", "4c", 0, 0.107, 0.25], ["Ca", "8g", 0.2194, 0.3889, 0.25], ["Ta", "4c", 0, 0.6918, 0.25], ["N", "4c", 0, 0.874, 0.25], ["N", "8g", 0.2032, 0.6174, 0.25]], "relaxed_in": "r²SCAN", "starting_structure": "a calculated one, made by putting other elements into a structure from the Materials Project or the Crystallography Open Database and relaxing it with the learned potential PET-OMat"}, "values": {"conductivity_W_per_m_K": 2.8, "conductivity_by_axis_W_per_m_K": {"a": 2.4, "b": 2.8, "c": 3.2}, "isotopically_pure_conductivity_W_per_m_K": 2.8, "conductivity_in_100_nm_grains_W_per_m_K": 2.2, "conductivity_by_axis_within_one_100_nm_grain_W_per_m_K": {"a": 2.0, "b": 2.1, "c": 2.4}, "frequency_below_which_heat_is_carried_in_100_nm_grains_cm-1": {"50%": 76, "90%": 279}, "percent_of_heat_by_the_lowest_three_branches_in_100_nm_grains": 54, "lattice_thermal_diffusivity_mm2_per_s": 1.2, "isochoric_heat_capacity_MJ_per_m3_K": 2.3, "heat_carriers": {"median_free_path_nm": 14, "median_speed_km_per_s": 3.1, "median_lifetime_ps": 4.2, "percent_of_heat_capacity_that_carries_half_the_heat": 0.82}, "frequency_below_which_heat_is_carried_cm-1": {"50%": 59, "90%": 223}, "percent_of_heat_by_frequency_cm-1": {"0 to 50": 43, "50 to 100": 32, "100 to 150": 9, "150 to 200": 4, "200 to 250": 2, "250 to 300": 3, "300 to 350": 2, "over 350": 5}, "percent_of_heat_by_branch": {"1": 26, "2": 30, "3": 8, "4": 12, "5": 4, "6": 1, "7 to 42": 18}, "modes_that_carry_the_most_heat": [{"branch": 2, "at": "q = (0, 0, 1/11)", "equivalent_wavevectors": 2, "frequency_cm-1": 21, "speed_km_per_s": 3.4, "lifetime_ps": 93, "percent_of_heat": 4.3}, {"branch": 1, "at": "q = (0, 0, 1/11)", "equivalent_wavevectors": 2, "frequency_cm-1": 20, "speed_km_per_s": 3.4, "lifetime_ps": 90, "percent_of_heat": 4.2}, {"branch": 1, "at": "q = (0, 1/5, 0)", "equivalent_wavevectors": 2, "frequency_cm-1": 21, "speed_km_per_s": 3.4, "lifetime_ps": 74, "percent_of_heat": 3.7}, {"branch": 2, "at": "q = (0, 1/5, 0)", "equivalent_wavevectors": 2, "frequency_cm-1": 22, "speed_km_per_s": 3.5, "lifetime_ps": 53, "percent_of_heat": 2.8}, {"branch": 2, "at": "q = (0, 1/5, 1/11)", "equivalent_wavevectors": 4, "frequency_cm-1": 30, "speed_km_per_s": 3.4, "lifetime_ps": 31, "percent_of_heat": 2.8}, {"branch": 2, "at": "q = (1/5, 1/5, 0)", "equivalent_wavevectors": 4, "frequency_cm-1": 33, "speed_km_per_s": 3.2, "lifetime_ps": 30, "percent_of_heat": 2.6}, {"branch": 1, "at": "q = (1/5, 0, 0)", "equivalent_wavevectors": 2, "frequency_cm-1": 26, "speed_km_per_s": 3.2, "lifetime_ps": 42, "percent_of_heat": 2.6}, {"branch": 2, "at": "q = (1/5, 0, 1/11)", "equivalent_wavevectors": 4, "frequency_cm-1": 34, "speed_km_per_s": 3.4, "lifetime_ps": 18, "percent_of_heat": 1.8}], "heat_capacity_weighted_anharmonic_linewidth_percent_of_frequency": 4.7, "cubic_forces_at_classical_thermal_displacements_percent_of_harmonic": 22, "four_phonon_percent_of_heat_carrying_phonons_scattering": 16, "tunnelling_percent_of_conductivity": 13}, "ground_state": {"method": "r²SCAN", "program": "dft", "energy_above_hull_meV_per_atom": 17, "magnetic_order": "none"}, "notes_on_the_results": {"notes": ["The conductivity would be 21% higher without four-phonon scattering, and 1% lower in the relaxation-time approximation.", "Our own correction for the longest sound waves, which phono3py's mesh samples poorly, gives 12% of the conductivity.", "The grains' walls are taken to scatter every phonon. The conductivity in grains includes 0.37 W/(m K) of tunnelling, which was calculated again with the walls' scattering added to the modes' widths. The values by axis within one grain include tunnelling.", "Tunnelling isn't calculated again for the mean values without four-phonon scattering and with one isotope of each element, but is held at 0.37 W/(m K).", "By the fitted force constants, the lowest optical mode at Γ is 35 cm⁻¹, with 66% of its kinetic energy on Ca (53% on Ca2 and 12% on Ca1), 18% on Ta and 16% on N (14% on N2); and the lowest mode of the waves that double the cell, at q = (1/2, 1/2, 0), is 55 cm⁻¹, with 44% of its kinetic energy on Ca (31% on Ca2 and 13% on Ca1), 43% on Ta and 13% on N. Under 40 cm⁻¹ the fit can be off by tens of cm⁻¹, and can hide a weak instability. A mode can be low because its atoms are heavy, so these shares needn't show which atom is held most loosely.", "At 600 K its phonons are strongly damped. Heat then also shifts their frequencies, which is left out, and can change the value by a third or more.", "A separate calculation of its harmonic spectrum, by frozen waves, found no imaginary mode at its own wavevectors.", "The remaining notes are on the crystal's structure and ground state.", "At its size, the gap in r²SCAN is typically 20 to 40% too narrow, by our tests, and can be under half the real one."]}, "run_times": {"this_property": ["Drawing of randomly displaced supercells: 2 s on 4 vCPUs (AMD EPYC).", "r²SCAN single point, 92 runs: from 8 s (56 atoms, 6 k-points) to 27 s (70 atoms, 12 k-points) on 16 vCPUs (AMD EPYC), summing to 23 min.", "r²SCAN single point, 12 runs (42 atoms): from 15 s to 21 s (both of those: 2×2×2 k-mesh) on 4 vCPUs (AMD EPYC), summing to 3.7 min.", "r²SCAN DFPT permittivity and Born charges with their ground state (14 atoms, 90 k-points, 250-point k-mesh for the density and further k-points of its own for the field's response): 1.9 min on 16 vCPUs (AMD EPYC).", "phono3py and FourPhonon, phonon Boltzmann transport with three-phonon scattering and randomly sampled four-phonon processes, after a fit of force constants to given forces (14 atoms, 550 three-phonon q-points): 4.0 min on 16 vCPUs (Intel Xeon).", "Together these used 8.0 vCPU-hours."]}}